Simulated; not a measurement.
{"formula": "CaYPt", "space_group": "Pnma", "property": "optical response and colour of a metal", "method": {"name": "r²SCAN", "program": "dft", "known_error": "In our tests on 21 metals, its reflectance near 633 nm missed the measured one by 4 percentage points in the median, but by 19 to 28 in copper, TiN and AuAl₂, and in an earlier test by 38 in VN."}, "notes": ["The spectrum is that of independent particles, without local fields or spin–orbit coupling. The free electrons' damping isn't calculated, but taken as 0.1 eV. The transitions between bands are smeared by 0.1 eV, and their lifetimes, which would smooth peaks and dips, are left out.", "A reflectance is a flat surface's at normal incidence, and the colour is that of its mirror reflection in daylight. They and ε are means over polarisations. The film is free-standing and has that mean ε, and the sunlight is AM1.5G. The sphere is far smaller than the wavelength, and a value for a range is a mean over photon energy. The dip is the lowest clear local minimum from 390 to 750 nm, and its place is only rough.", "The lowest plasmon is taken as the first energy at which ε₁ rises through zero with an ε₂ under 2, or under 5 if that zero is sharp. The strongest peak of energy loss can lie far higher."], "values": {"unscreened_plasma_energy_of_free_electrons_eV": 2.06, "least_unscreened_plasma_energy_over_polarisations_eV": 1.87, "polarisation_of_plasmon_and_onset": "along b", "lowest_plasmon_eV": 2.87, "interband_onset_eV": null, "width_of_clear_window_above_plasmon_eV": 0.0, "reflectance_percent": {"450 nm": 36, "550 nm": 51, "633 nm": 57, "650 nm": 58}, "permittivity_at_633_nm": {"ε1": -5.7, "ε2": 13}, "dip_in_reflectance": {"wavelength_nm": 410, "reflectance_percent": 25}, "interband_ε2": {"0.5 eV": 51, "0.75 eV": 31, "1 eV": 24, "1.25 eV": 24, "1.5 eV": 21, "2 eV": 12, "3 eV": 5.0, "5 eV": 8.8}, "plasmonic_quality_−ε1/ε2_at_633_nm": 0.44, "colour_CIELAB": {"L*": 77, "a*": 0, "b*": 17, "C*": 17}, "sunlight_absorbed_by_an_opaque_piece_percent": 47, "daylight_through_a_10_nm_film_percent": 42, "width_of_hyperbolic_range_eV": 0.0, "absorption_of_a_small_sphere_in_water_um2_per_um3": {"400 to 700 nm": 28, "700 to 1350 nm": 6.4}, "mean_interband_ε2_from_800_to_2500_nm": 28}, "structure": {"cell": {"a": 7.736, "b": 4.564, "c": 8.857}, "sites": [["Ca", "4c", 0.0215, 0.25, 0.1678], ["Y", "4c", 0.1479, 0.25, 0.5736], ["Pt", "4c", 0.2751, 0.25, 0.8913]], "relaxed_in": "r²SCAN", "starting_structure": "a calculated one from the Open Quantum Materials Database"}, "ground_state": {"method": "r²SCAN", "program": "dft", "energy_above_hull_meV_per_atom": 10, "magnetic_order": "none"}, "notes_on_the_results": {"notes": ["The free electrons' plasma energy is 2.06 eV (1.9 along a, 2.3 along b and 2.0 along c). The plasmon is given for light polarised along b, where the crystal conducts best. That polarisation's ε₁ first rises through zero at 1.02 eV, but with an ε₂ of 22 that is too damped to count as a plasmon. The lowest zero that is sharp, or has little loss, is the plasmon at 2.87 eV. By axis, the lowest plasmons are: none under 8 eV (a zero at 0.44 eV is too damped) along a, 2.87 eV (a zero at 1.02 eV is too damped) along b and none under 8 eV (a zero at 1.28 eV is too damped) along c.", "Up to 8 eV, the mean ε₂ of the transitions between bands has local peaks of 7.8 at 3.6 eV, 9.0 at 4.9 eV and 4.1 at 7.0 eV. For light polarised along b, the ε₂ of the transitions between bands is already over 1 at 0.3 eV, the lowest energy that is looked at, so no onset is given. It is over 1 at the plasmon, so no clear window, in which it would stay under 1, opens there.", "At 633 nm, depending on the polarisation, it reflects 56% along a, 61% along b and 55% along c, a contrast of 6 points.", "Between 0.5 and 5 eV, a small sphere of it in water absorbs with its most prominent peak at 2.68 eV, where its cross-section for each volume is 42 μm² per μm³ and ε is −2.3 + 3.8i for the polarisation that absorbs most. By 5 eV that cross-section has risen further, to 52. The sphere's plasmon needs ε₁ near −3.5 and a small ε₂.", "From 0.44 eV to 1.54 eV, ε₁ is negative for one polarisation and positive for another, and that is the widest of several such stretches. But to count as hyperbolic it has to be larger in size than ε₂ in both, and no such range is 0.05 eV wide. Within that stretch it comes nearest at 0.91 eV, where ε is 5.9 + 29i along a, −4.5 + 23i along b and −3.2 + 25i along c."]}, "run_times": {"this_property": ["r²SCAN single point with independent-particle optics (12 atoms, 200 k-points, 100-point k-mesh for the optics, 226 bands, k·p interpolation between the k-points): 3.1 min on 4 vCPUs (AMD EPYC)."]}}